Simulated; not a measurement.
{"formula": "Pd9SnBi2", "space_group": "P4/mmm", "property": "Mössbauer parameters", "of": {"nucleus": "119Sn"}, "method": {"name": "r²SCAN", "program": "dft", "known_error": "In our tests its isomer shifts missed 27 measured ones by 0.12 mm/s on average, and its splittings were typically a quarter off, and too large for tin(II)."}, "notes": ["The parameters are for atoms at rest. Velocities are for the γ ray of 23.87 keV. The splitting has the sign of eQVzz, for the excited level's tabulated quadrupole moment Q of −132 mb (Stone, IAEA, INDC(NDS)-0833, 2021).", "The isomer shift is against CaSnO₃ or SnO₂, from the density at the nucleus by a straight line that is fitted to the measured shifts of 27 sites. How well it ranks similar crystals hasn't been tested.", "Spin–orbit coupling is left out, which can move the gradients at and beside Sn and Bi. In our tests it moved some heavy elements' by next to nothing, and Bi's in Bi₂Se₃ by over half."], "structure": {"cell": {"a": 4.074, "c": 12.178}, "sites": [["Pd", "1a", 0, 0, 0], ["Pd", "2e", 0, 0.5, 0.5], ["Pd", "2g", 0, 0, 0.331], ["Pd", "4i", 0, 0.5, 0.1591], ["Sn", "1c", 0.5, 0.5, 0], ["Bi", "2h", 0.5, 0.5, 0.3297]], "relaxed_in": "r²SCAN", "starting_structure": "a calculated one from the Alexandria database"}, "values": {"sites": {"Sn": {"isomer_shift_mm_per_s": 1.66, "quadrupole_splitting_mm_per_s": 0.16, "Vzz_1e21_V_per_m2": -1.92, "asymmetry": 0, "Vzz_axis": "along c"}}}, "ground_state": {"method": "r²SCAN", "program": "dft", "energy_above_hull_meV_per_atom": 17, "magnetic_order": "none"}, "notes_on_the_results": {"notes": ["By Löwdin's projections, Sn's valence shell holds 1.42 s and 2.49 p electrons, of which the p orbital along the axis of Vzz holds 0.84 electrons, and the two across it 0.82 each on average. These counts move charge from anions to cations, so they compare only between sites with like neighbours, and to about 0.03 electron. In our tests an imbalance of under 0.2 electron followed the gradient poorly. In a few test crystals an s electron was worth about +3.6 mm/s of shift, and a p electron −0.4."]}, "run_times": {"this_property": ["r²SCAN single point with electric field gradients (12 atoms, 968 k-points): 15 s on 16 vCPUs (AMD EPYC).", "r²SCAN single point with electric field gradients (12 atoms, 432 k-points): 29 s on 4 vCPUs (AMD EPYC).", "r²SCAN single point (12 atoms, 432 k-points): 33 s on 4 vCPUs (AMD EPYC).", "Together these used 8.1 vCPU-minutes."]}}